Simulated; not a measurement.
{"formula": "Ba8Bi5As", "space_group": "I-4", "property": "plasma frequency and Fermi velocity", "method": {"name": "r²SCAN+rVV10", "program": "The DFT code and BoltzTraP2 26.3.1", "known_error": "In our tests on 28 metals, its plasma frequencies missed the measured ones by 13% in the median and were mostly too high, most of all in the magnets Fe and FeSn, at 1.7 and 2.6 times the measured."}, "notes": ["BoltzTraP2 interpolated the bands from 144 irreducible k-points. The sums over the Fermi surface are at 300 K, without spin–orbit coupling. The plasma frequency is Drude's, unscreened. All electrons are taken to have one mean free path λ, which isn't calculated. Correlations that make electrons heavier are left out."], "caution": "The crystal's structure or ground state is in some doubt; see the notes after the results.", "structure": {"cell": {"a": 10.466, "c": 10.507}, "sites": [["Ba", "8g", 0.0709, 0.1895, 0.3005], ["Ba", "8g", 0.0723, 0.3277, 0.9556], ["Bi", "2a", 0, 0, 0], ["Bi", "8g", 0.1224, 0.2501, 0.6285], ["As", "2c", 0, 0.5, 0.25]], "relaxed_in": "r²SCAN+rVV10", "starting_structure": "a calculated one from the Alexandria database"}, "values": {"plasma_frequency_eV": 1.51, "rms_fermi_velocity_1e5_m_per_s": 1.81, "resistivity_times_mean_free_path_1e-16_ohm_m2": 45.2, "lowest_plasma_frequency_eV": 1.5, "highest_plasma_frequency_eV": 1.52, "resistivity_times_mean_free_path_along_best_axis_1e-16_ohm_m2": 44.5, "resistivity_times_mean_free_path_along_worst_axis_1e-16_ohm_m2": 46.6}, "ground_state": {"method": "r²SCAN+rVV10", "program": "dft", "energy_above_hull_meV_per_atom": 35, "magnetic_order": "none"}, "notes_on_the_results": {"notes": ["The plasma frequency is 1.52 eV in the ab plane and 1.50 along c, with a root mean square of 1.51. On their own k-mesh, these sums have 1.09 states per eV and atom at the Fermi level.", "The resistivity times λ is 44.5 × 10⁻¹⁶ Ω m² in the ab plane and 46.6 along c, with a harmonic mean of 45.2.", "The remaining notes are on the crystal's structure and ground state.", "The ground state's Fermi level lies about 0.5 eV below a gap of about 1.1 eV, with 2 holes between them for every 14 atoms.", "Spin–orbit coupling takes the ground state's density of states at the Fermi level from 1.00 to 0.53 per eV per atom. So large a change may come from a sharp peak, and is then unreliable."]}, "run_times": {"this_property": ["r²SCAN+rVV10 single point with band energies, 5 runs (14 atoms, 96 k-points): from 17 s (bands at 21 k-points) to 1.9 min (bands at 320 k-points) on 16 vCPUs (AMD EPYC), summing to 4.7 min.", "BoltzTraP2, band interpolation and Boltzmann transport, 3 runs (14 atoms, 6 bands): from 3 s (21 irreducible k-points) to 3 s (144 irreducible k-points) on 4 vCPUs (AMD EPYC), summing to 9 s.", "Together these used 75 vCPU-minutes."]}}